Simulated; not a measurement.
{"formula": "FePdPtCu", "space_group": "I-4m2", "property": "relaxed structure and formation energy", "method": {"name": "r²SCAN", "program": "our DFT code", "known_error": "On magnetic metals in our tests, it missed measured formation enthalpies by 0.08 eV per atom and volumes by 2% on average. Its competing phases and elements may have used any of our builds. Put on one zero, their energies agreed within 0.13 meV per atom in nine of ten, but about one magnetic run in fifty ended in another state."}, "notes": ["A learned potential took the relaxation's first steps, and DFT finished it. No distortion of lower symmetry was looked for, except any that an order of spins or orbitals brings, so the crystal may be unstable against one.", "The values with spin–orbit coupling rest on a further run, with no atom moved and the spins started along c. All the others leave it out. In our tests on six compounds, our DFT code and VASP differed by 0.01 eV per atom on average in the coupling's effect on the formation energy.", "The hull is built from a list of measured and predicted phases of these elements, in the same method. Most of those were relaxed by a learned potential and then loosely by DFT, which in a few left the potential's cell as it was.", "In our tests the cohesive energies of 22 transition metals missed by 0.4 eV per atom on average, and a compound carries its elements' errors in proportion.", "The states at the Fermi level are averaged over about 0.1 eV.", "Our list of phases has no other structure of this formula, so none was compared.", "r²SCAN puts the magnetic metals Cr, Fe and Co too low in energy beside many of their compounds, so one that has been made can seem unstable, most of all where that element is among its competing phases. In our tests, the formation energies of CoSb, Co₂P, Zr₂Co, HfCo₂, FeGe, FeSi and Cr₃Si lay about 0.1 to 0.2 eV per atom above measured ones, but those of Pt's alloys with Cr or Fe (CrPt₃, FePt, FePt₃ and Fe₃Pt) lay about as far below.", "r²SCAN can give a metal moments that are too large, or that the real one lacks, and can choose the wrong order."], "values": {"formation_energy_eV_per_atom": -0.258, "energy_above_hull_meV_per_atom": 0, "cohesive_energy_eV_per_atom": 4.84, "band_gap_eV": 0.0, "states_at_fermi_level_per_eV_per_atom": 0.4, "unenhanced_sommerfeld_coefficient_mJ_per_K2_per_mol_of_atoms": 0.93, "density_g_per_cm3": 12.86, "volume_Å3_per_atom": 13.58, "magnetic_order": "ferromagnetic", "kind_of_order_is_decided_in_this_method": true, "net_moment_μB_per_formula_unit": 4.01, "formation_energy_with_spin_orbit_eV_per_atom": -0.248, "band_gap_with_spin_orbit_eV": 0.0, "states_at_fermi_level_with_spin_orbit_per_eV_per_atom": 0.4, "dimensions_of_bonding": 3, "is_polar": false, "nearest_neighbours_Å": {"Fe–Pd": 2.63, "Fe–Pt": 2.63, "Pd–Cu": 2.63}, "neighbours": {"Fe": "4 Pd at 2.63 Å, 4 Pt at 2.63 Å and 4 Cu at 2.80 Å [cuboctahedron]", "Pd": "4 Fe at 2.63 Å, 4 Cu at 2.63 Å and 4 Pt at 2.80 Å [cuboctahedron]", "Pt": "4 Fe at 2.63 Å, 4 Cu at 2.63 Å and 4 Pd at 2.80 Å [cuboctahedron]", "Cu": "4 Pd at 2.63 Å, 4 Pt at 2.63 Å and 4 Fe at 2.80 Å [cuboctahedron]"}, "shortest_distances_of_other_pairs_Å": {"Fe–Fe": 3.95, "Pd–Pd": 3.95, "Pt–Pt": 3.95, "Cu–Cu": 3.95}, "lowest_mixture_of_other_formulas": [{"formula": "FePd4Cu3", "space_group": "P4/mmm", "share_of_atoms": 0.5, "formation_energy_eV_per_atom": -0.161, "structure_is_from": "Alexandria"}, {"formula": "FePt", "space_group": "P4/mmm", "share_of_atoms": 0.25, "formation_energy_eV_per_atom": -0.341, "structure_is_from": "the Materials Project"}, {"formula": "FePt2Cu", "space_group": "I4/mmm", "share_of_atoms": 0.25, "formation_energy_eV_per_atom": -0.327, "structure_is_from": "OQMD"}], "energy_above_that_mixture_meV_per_atom": -11}, "structure": {"cell": {"a": 3.953, "c": 6.954}, "sites": [["Fe", "2a", 0, 0, 0], ["Pd", "2c", 0, 0.5, 0.25], ["Pt", "2d", 0, 0.5, 0.75], ["Cu", "2b", 0, 0, 0.5]], "relaxed_in": "r²SCAN", "before_relaxation": {"source": "a calculated one from the Alexandria database", "space_group": "I-4m2", "cell": {"a": 3.956, "c": 7.127}, "sites": [["Fe", "2a", 0, 0, 0], ["Pd", "2c", 0, 0.5, 0.25], ["Pt", "2d", 0, 0.5, 0.75], ["Cu", "2b", 0, 0, 0.5]]}}, "notes_on_the_results": {"notes": ["The formation energy is relative to ferromagnetic bcc Fe, fcc Pd (ferromagnetic in r²SCAN, unlike the real metal; the moments lower that metal by about 10 meV per Pd atom), fcc Pt and fcc Cu.", "The relaxed crystal is itself among the listed phases, one from Alexandria."]}, "run_times": {"relaxation_and_ground_state": ["The learned potential PET-OMat, first guess at the structure, which DFT may not use (4 atoms): 7 s on 4 vCPUs (Intel Xeon).", "Our DFT code, r²SCAN single point, 14 runs: from 7 s (4 atoms, 200 k-points, spin-polarised) to 54 s (16 atoms, 200 k-points, spin-polarised, light settings) on 4 vCPUs (AMD EPYC), summing to 5.2 min.", "Our DFT code, r²SCAN single point, 2 runs (16 atoms, spin-polarised, light settings): 16 s (256 k-points) and 44 s (216 k-points) on 16 vCPUs.", "Our DFT code, r²SCAN relaxation (4 atoms, 800 k-points, spin-polarised, 5 steps): 22 s on 4 vCPUs (AMD EPYC).", "Our DFT code, r²SCAN relaxation, 2 runs (spin-polarised): 13 s (8 atoms, 384 k-points, 5 steps) and 16 s (4 atoms, 3,888 k-points, 4 steps) on 16 vCPUs (AMD EPYC).", "Our DFT code, r²SCAN single point with band energies (4 atoms, 3,888 k-points, bands at 336 k-points, spin-polarised): 20 s on 16 vCPUs (AMD EPYC).", "Our DFT code, r²SCAN single point with density of states (4 atoms, 15×15×15 k-mesh, spin-polarised): 18 s on 16 vCPUs (AMD EPYC).", "Our DFT code, r²SCAN+SOC single point with density of states (4 atoms, 15×15×15 k-mesh): 38 s on 16 vCPUs (AMD EPYC).", "Together these used 67 vCPU-minutes."]}}